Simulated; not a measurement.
{"formula": "Na3PuV2Se6", "space_group": "C2/m", "property": "orbital make-up of the electronic states", "method": {"name": "r²SCAN, with Löwdin's projections of the states", "program": "our DFT code", "known_error": "In our tests on 61 crystals, our DFT code and VASP agreed within 0.05 eV on a centre and 1 point on a share nine times in ten, but another choice of orbitals often changes a share by 10 to 60% of itself, and typically moves a centre by 0.1 eV, or by 0.3 for an early metal's d and 0.7 for a metal's p."}, "notes": ["Our DFT code projects the states on free atoms' orbitals, made orthogonal by Löwdin's method, and our own script averages over energy, so counts and shares are approximate.", "A shell's centre is the mean energy of the middle 80% of its filled states, over all its element's atoms, and its marks are the means around their 10% and 90% points. Its count includes its share of the bonds, so a formally empty shell has one too.", "In reality the 5f states of Pu are much changed by spin–orbit coupling and by correlation, which are left out, so their figures are only a rough guide.", "The shares of the highest filled and the lowest empty state are means over any states that are degenerate with them. Those within 0.3 eV can differ, since a flatter band nearby can outweigh that state.", "The rest of the states lies in shells that aren't named, such as most elements' outer s, or in no orbital, as between the atoms. Most metals' empty p shells aren't projected on, so their neighbours' counts and shares take in part of that weight.", "The d shell of Pu is wide enough to take in part of the neighbours' states, so its weight in the filled states can be too high.", "These states are calculated without spin–orbit coupling, which would split Se 4p, and could mix or swap the make-up of the band edges.", "The remaining notes are on the crystal's structure and ground state.", "A partly filled 5f shell has several states in r²SCAN, and a calculation can end in one that is up to 0.1 eV per atom above the lowest, with another gap and another ranking of the magnetic orders.", "r²SCAN puts the filled 5f levels of plutonium too high and the empty ones too low, so the real gap may be much wider than r²SCAN's.", "The ground state's two gaps alone don't show whether spin–orbit coupling has inverted the bands.", "r²SCAN can choose the wrong magnetic order, or give one to a crystal that really has none."], "caution": "The crystal's structure or ground state is in some doubt; see the notes after the results.", "structure": {"cell": {"a": 6.704, "b": 11.687, "c": 7.278, "beta": 108.22}, "sites": [["Na", "2a", 0, 0, 0], ["Na", "4g", 0, 0.3391, 0], ["Pu", "2d", 0, 0.5, 0.5], ["V", "4h", 0, 0.1663, 0.5], ["Se", "4i", 0.2161, 0, 0.7169], ["Se", "8j", 0.2496, 0.179, 0.2847]], "relaxed_in": "r²SCAN", "starting_structure": "a calculated one from the Alexandria database"}, "values": {"filled_shells": {"Pu 6d": {"electrons_per_atom": 2.4, "centre_eV": null, "lower_mark_eV": null, "upper_mark_eV": -1.8}, "Pu 5f": {"electrons_per_atom": 5.2, "centre_eV": -1.44, "lower_mark_eV": -2.5, "upper_mark_eV": -0.6}, "V 3d": {"electrons_per_atom": 3.7, "centre_eV": -1.33, "lower_mark_eV": -3.7, "upper_mark_eV": -0.2}, "Se 4p": {"electrons_per_atom": 4.8, "centre_eV": -2.76, "lower_mark_eV": -4.2, "upper_mark_eV": -1.4}}, "shares_within_0.3_eV_of_the_valence_band_top_percent": {"V 3d": 80, "Se 4p": 13, "Pu 5f": 4, "Pu 6d": 1, "the rest": 2}, "shares_within_0.3_eV_of_the_conduction_band_bottom_percent": {"Pu 5f": 61, "V 3d": 21, "Se 4p": 15, "the rest": 2}, "shares_of_the_highest_filled_state_percent": {"V 3d": 84, "Se 4p": 12, "Pu 5f": 1, "the rest": 3}, "shares_of_the_lowest_empty_state_percent": {"V 3d": 46, "Pu 5f": 33, "Se 4p": 17, "Pu 6d": 1, "the rest": 5}, "other_spins_edge_below_the_valence_band_top_eV": 0.78, "other_spins_edge_above_the_conduction_band_bottom_eV": 1.59, "top_and_bottom_have_opposite_spins": false}, "ground_state": {"method": "r²SCAN", "program": "our DFT code", "energy_above_hull_meV_per_atom": 6, "magnetic_order": "ferromagnetic"}, "notes_on_the_results": {"notes": ["Part of Pu 6d lies far down, among the s bands, which pull its lower mark down to −12.9 eV, and can pull its centre too, which comes out at −5.01 eV, so neither is given as a value.", "Energies are from the valence-band top, and states are counted down to −12 eV, or −17 for Pu 6d, V 3d and Se 4p. A shell may have gaps between its marks, so its centre is a mean and needn't be a level. Weight in a distant band can pull a mark far out, and the centre too.", "The remaining notes are on the crystal's structure and ground state.", "The ground state's moments on plutonium are the spins alone, without the orbital moments that spin–orbit coupling brings. The real moments on plutonium, and their order, may be quite different, or they may vanish."]}, "run_times": {"this_property": ["Our DFT code, r²SCAN single point with density of states (12 atoms, 180 k-points, 800-point k-mesh for the density of states, spin-polarised): 5.8 min on 16 vCPUs (Intel Xeon)."]}}